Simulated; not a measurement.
{"fragment": "BH3", "formula": "BH3", "covered_by": "Br*, 7 in the cell, or 6.3 a nm²", "face": "Mo(321)", "about": "Part of a network of reactions for the thermal atomic layer deposition of Mo on itself. The slab was cut from the crystal at rev-vdW-DF2's lattice (a = 3.149 Å), and is 8.2 Å thick, with its lowest 45% of atoms held. It has narrow (110) terraces, between close-packed steps. In rev-vdW-DF2's tests of this slab with Cl, CO and an adatom, a finer k-mesh than the energies' moved an energy of adsorption by up to 0.02 eV (0.9%), a wider cell (where the site was the same) by 0.010 eV (0.5%), and more held layers by 0.007 eV (0.4%), where the percentages are of those energies' mean size.", "method": "Plane-wave PAW DFT in our DFT code. rev-vdW-DF2 made the structures and vibrations, from starts that learned potentials proposed, and r²SCAN+rVV10, optB88-vdW and RPBE are single points on those structures. optB88-vdW is close kin to rev-vdW-DF2, so their agreement shows little. RPBE has no dispersion, so it binds large fragments too weakly, to the slab and to each other. A star marks what is adsorbed. Energies are electronic, with no zero-point energy unless they say so. PET-MAD ran with D3 dispersion. The slab is Mo66, with its lowest 30 atoms held, in a cell of 1.11 nm² by 22.5 Å, with a dipole correction. Its k-mesh is 2×2 shifted for structures and 3×3 for energies, which are extrapolated from a Gaussian smearing of 0.2 eV. Each energy had a search for lower electronic states. rev-vdW-DF2's also tested for a magnet, and the other methods have spin only where it found one. In a bond or a structure the slab's atoms are marked (s) and the layer's (l), and z is from the slab's highest atom under the layer alone. Atoms count as bonded within 1.22 times the sum of their covalent radii plus 0.1 Å, and hollows of different stacking aren't told apart. Wavenumbers are with the slab held still, so by the reduced mass the stretch of a bond to one of its atoms is too low, by up to about half where that atom is much the lighter. The layer is held still too, so the stretch of a heavy atom's bond to one of its light atoms can be several times too low. The layer's copies are spectators, and whatever the equation names is added to them. Every structure has that same count, which stay whole on the slab but are arranged anew, and its energy is taken against the layer alone, as its own search arranged it, which needn't be the lowest way. What is added can squeeze the spectators into the rest of a small cell, which can cost more than on a wide face at this coverage. Only a metal atom that is added, bare or in a complex, may bond to spectators, and not if one of its ligands is their like. Any other bond to one counts as another species, and so as another step. Whether such a layer would form, or last at a process's temperature, isn't tested here.", "the_layer_alone_in_rev-vdW-DF2": {"copies_by_their_bonds": {"Br to 3 Mo": 4, "Br to 2 Mo": 3}}, "known_errors": ["Against 9 binding energies of H, O and small molecules on Ru, Rh and Ir, derived from measurements, the mean absolute error was 0.33 eV (29% of the mean size) in rev-vdW-DF2, 0.49 (43%) in r²SCAN+rVV10, 0.33 (29%) in optB88-vdW and 0.29 (25%) in RPBE. In rev-vdW-DF2, all of them were too strong. RPBE's error is mostly that of NH₃ and two alkanes, which it binds too weakly or not at all. In rev-vdW-DF2, 7 differences between them of over 0.2 eV (0.61 on average) were 25% off, and 100% had the right sign. So rev-vdW-DF2 missed our pass mark (0.2 eV and 25%, with differences under 50% off and 85% right in sign). Trends between faces are barely tested. No measured case had a halogen, a precursor or a large ligand, or was on Mo or a compound.", "That check is of clean faces. Among spectators only two values were checked, water's binding among O on Ru and CO's barrier to burning among O on Rh (with 0.44 of a layer, against the measured 0.5), and the mean absolute error was 0.18 eV (20% of the mean size) in rev-vdW-DF2, 0.33 (37%) in r²SCAN+rVV10, 0.18 (21%) in optB88-vdW and 0.27 (30%) in RPBE. These are too few for a pass.", "A lower arrangement may exist. A fragment that is no step's reactant has seldom had such a start.", "Of 161 random states and tops on covered faces, a search twice as long from another seed found one lower by over 0.1 eV for 29 (18%), by 1.12 eV at most, and only a higher one for 25. It found one for 1 of the 2 that had none.", "In 14 random cases with no spin in the narrower cells, VASP's r²SCAN+rVV10 gave the saddles' heights over their two ends within 0.008 eV of this program's on average (1.0% of their mean size), and 0.04 eV at worst."], "search": "The learned potential PET-MAD relaxed 68 starts, and then 32 changes to the lowest. Some were set aside, as it bonded to a spectator (2 starts). Another learned potential relaxed the lowest again. DFT relaxed 4 of the proposed structures.", "reaction": "BH3(g) → BH3*", "its_energy_eV": {"covered": {"rev-vdW-DF2": -2.31, "r²SCAN+rVV10": -2.54, "optB88-vdW": -2.05, "RPBE": -1.59, "range": "0.95 eV, 45% of their mean size (0.49 eV without RPBE)", "signs": "agree"}, "clean": {"rev-vdW-DF2": -2.88, "r²SCAN+rVV10": -3.12, "optB88-vdW": -2.64, "RPBE": -2.29}}, "rise_from_the_clean_face_eV": {"rev-vdW-DF2": 0.57, "r²SCAN+rVV10": 0.58, "optB88-vdW": 0.59, "RPBE": 0.69, "range": "0.12 eV, 20% of their mean size (0.02 eV without RPBE)", "signs": "agree"}, "in_rev-vdW-DF2": {"bonded": "B to 4 Mo; H to 1 Mo (×3)", "bonded_on_the_clean_face": "B to 4 Mo; H to 1 Mo (×3)", "bonds_to_the_slab_Å": {"B1–Mo(s)": [2.34, 2.36, 2.39, 2.44], "H2–Mo(s)": [2.0], "H3–Mo(s)": [1.9], "H4–Mo(s)": [1.98]}, "own_bonds_Å": {"B1–H2": 1.27, "B1–H3": 1.42, "B1–H4": 1.27}, "bader_charge_e": -0.79, "bader_charges_e": {"B1": 0.66, "H2": -0.51, "H3": -0.42, "H4": -0.51}, "work_function_eV": {"the_layer_alone": 4.72, "with_it": 4.83}, "wavenumbers_cm-1": "260 397 450 521 599 818 877 1090 1294 1349 2027 2052", "to_the_nearest_spectators_Å": ["H2–Br(l) 2.79", "H4–Br(l) 2.91", "H3–Br(l) 3.06"], "structure_Å": "B1 0.00 0.00 0.30; H2 -0.51 -0.65 1.26; H3 -0.91 1.08 0.15; H4 0.98 0.54 0.89; Mo(s) 0.72 -1.37 -1.59; Mo(s) -1.29 0.50 -1.61; Mo(s) 1.73 1.06 -0.87; Mo(s) -1.23 -2.03 0.00; Br(l) -0.24 -3.26 2.19; Br(l) 3.15 2.00 2.17; Br(l) -1.03 3.79 1.58"}, "run_times": ["a search for a fragment's layers with the learned potential PET-MAD (80 atoms): 1,200 s on 16 vCPUs (AMD EPYC).", "anneals by molecular dynamics, and relaxations with a learned potential, and not DFT (73 atoms): 96 s on one shared H100.", "relaxations with a learned potential, and not DFT, 2 runs (73 to 77 atoms): 1 to 2 s each on one shared H100.", "rev-vdW-DF2 relaxation of a slab in our DFT code, 8 runs (73 to 77 atoms): 66 to 259 s each on 16 vCPUs (AMD EPYC, Intel Xeon).", "rev-vdW-DF2 single point on a slab in our DFT code, with a search for lower electronic states, 4 runs (73 to 77 atoms): 34 to 418 s each on 16 vCPUs (AMD EPYC).", "a search for a fragment's poses with the learned potential PET-MAD (70 atoms): 90 s on 16 vCPUs (Intel Xeon).", "a search for a fragment's poses among spectators with the learned potential PET-MAD (77 atoms): 136 s on 16 vCPUs (AMD EPYC).", "r²SCAN+rVV10 single point on a slab in our DFT code, with a search for lower electronic states, 2 runs (73 to 77 atoms): 123 to 151 s each on 16 vCPUs (AMD EPYC).", "optB88-vdW single point on a slab in our DFT code, with a search for lower electronic states, 2 runs (73 to 77 atoms): 62 to 64 s each on 16 vCPUs (AMD EPYC, Intel Xeon).", "RPBE single point on a slab in our DFT code, with a search for lower electronic states, 2 runs (73 to 77 atoms): 73 to 104 s each on 16 vCPUs (Intel Xeon).", "rev-vdW-DF2 force constants of an adsorbate by finite differences in our DFT code (77 atoms): 299 s on 16 vCPUs (AMD EPYC)."]}